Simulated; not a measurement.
{"material": "amorphous Si₆₆B₂₉Al₅ oxide", "family": "silicate glasses and oxynitrides", "design": {"base": "Si", "second": "B", "second_percent": 29, "third": "Al", "third_percent": 5, "fourth": null, "fourth_percent": 0, "nitrogen": 0}, "nominal_atomic_percent": {"Al": 1.77, "B": 10.25, "O": 64.66, "Si": 23.32}, "method": "One cell of this glass, which learned potentials quenched from the melt and DFT then relaxed. One cell's values scatter about the glass's. Springs kept the hot anions from pairing. So fast a quench leaves more disorder than a real glass has, and the composition may really crystallise or unmix. VASP then calculated the cells in r²SCAN+rVV10 at one k-point, without spin. A cell counts as relaxed if no force is over 0.15 eV/Å. A learned potential proposes how the ions follow a strain or a field, and directions in which it slides are pinned. That can leave one cell's modulus a fifth too high. The moduli are Voigt's averages, an upper bound. Neighbours are counted within 1.32 times the cation's usual distance to its three nearest anions, and their means are over the cations. The mean bond length averages each kind of bond's median. The formation energy is from the elements' crystals and molecules, whose runs had their own cutoff and k-meshes, with no correction. The electrons' responses are plain r²SCAN's. The spectrum is of independent electrons on a finer mesh, with the empty bands raised by HSE06's shift. Tauc's line is fitted where α is 30,000 to 200,000 per cm, and no gap is given where it ends well below the cells' lowest transitions. The index is at 633 nm, from ε∞ in a finite field, with that spectrum's dispersion.", "check_against_measurements": {"summary": "Against measurements on dense films and bulk glasses of oxides and oxynitrides, this method's mean error, and its root-mean-square error in a change, were: density 1% low and 5% (45 cases); Young's modulus 18% low and 21% (29 cases); index 1% high and 3% (34 cases); dielectric constant κ 3% low and 37% (76 cases); Tauc gap 13% low and 23% (31 cases, and 1 with no value). Over amorphous materials of all sorts, they were 1% high and 2% for 50 bond lengths, and 1% high and 13% for 53 coordination numbers. No formation energy or thermal conductivity was compared.", "properties": {"density": {"bar": "met", "least_change_taken_as_resolved": "12%"}, "Young's modulus": {"bar": "missed, with an error in a change of 21% (23% among films), against a bar of 11% and 64% for predicting no change", "least_change_taken_as_resolved": "26%"}, "refractive index": {"bar": "missed, with an error in a change of 4.1% among films, against a bar of 3.5% and 19% for predicting no change", "least_change_taken_as_resolved": "7%"}, "dielectric constant κ": {"bar": "missed, with an error in a change of 37% (45% among films), against a bar of 15% and 90% for predicting no change", "least_change_taken_as_resolved": "57%"}, "Tauc gap": {"bar": "missed, with an error in a change of 23%, against a bar of 9% and 39% for predicting no change", "least_change_taken_as_resolved": "26%"}, "mean bond length": {"bar": "missed, with an error in a change of 2.7% among films, against a bar of 2% and 22% for predicting no change", "least_change_taken_as_resolved": "4%"}, "mean coordination number": {"bar": "missed, with an error in a change of 13% (15% among films), against a bar of 10% and 69% for predicting no change", "least_change_taken_as_resolved": "17%"}}}, "atoms_in_the_cell": {"Al": 2, "B": 10, "O": 64, "Si": 23}, "density_g_per_cm3": 2.154, "youngs_modulus_gpa": 36.46, "mean_coordination": 3.686, "mean_bond_length_angstrom": 1.563, "formation_energy_ev_per_atom": -2.867, "static_dielectric_constant": 3.735, "refractive_index": 1.467, "tauc_gap_ev": 7.79, "bulk_modulus_gpa": 22.783, "shear_modulus_gpa": 14.782, "electronic_dielectric_constant": 2.131, "hse06_gap_between_levels_at_gamma_ev": 7.126, "failures": [], "structure_from_the_learned_potential": {"cubic_cell_side_angstrom": 11.225, "positions_angstrom": {"Al": [[1.597, 2.176, 6.638], [4.745, 9.73, 10.018]], "B": [[8.689, 5.56, 4.391], [9.774, 7.7, 4.027], [6.862, 6.08, 9.637], [5.822, 5.024, 7.576], [9.903, 2.36, 6.196], [9.121, 10.811, 9.479], [2.011, 6.361, 9.856], [7.018, 9.22, 6.391], [9.303, 6.75, 9.246], [8.597, 3.92, 5.083]], "O": [[10.742, 9.03, 6.44], [4.623, 4.538, 0.126], [3.986, 7.398, 7.067], [4.232, 7.183, 0.245], [3.467, 1.895, 3.47], [10.122, 3.252, 3.144], [2.316, 8.801, 1.285], [6.086, 9.257, 10.94], [11.052, 7.437, 4.418], [1.426, 7.203, 6.537], [2.305, 9.437, 7.551], [9.908, 1.99, 7.475], [8.864, 6.711, 3.749], [1.648, 0.493, 6.393], [5.457, 5.941, 2.179], [9.023, 3.559, 9.415], [4.514, 6.877, 4.505], [3.355, 10.378, 10.717], [5.96, 5.84, 6.501], [10.025, 5.9, 10.039], [8.551, 9.904, 10.31], [8.744, 2.655, 5.521], [1.993, 5.185, 9.185], [1.692, 9.386, 5.046], [4.991, 1.187, 7.457], [4.411, 2.051, 0.971], [1.774, 6.473, 11.21], [1.447, 3.518, 3.611], [6.664, 10.54, 6.52], [10.375, 1.626, 1.12], [7.966, 6.588, 9.03], [7.339, 2.002, 8.19], [8.25, 0.024, 3.126], [8.088, 9.135, 1.534], [9.323, 8.975, 3.891], [2.334, 7.485, 9.147], [1.36, 0.075, 0.977], [9.412, 5.004, 5.463], [2.746, 2.955, 10.413], [4.004, 10.544, 5.938], [7.118, 0.206, 0.746], [2.911, 6.509, 2.419], [4.992, 9.935, 8.371], [2.788, 3.046, 5.756], [8.195, 8.721, 6.844], [3.92, 4.456, 3.76], [3.724, 10.944, 2.042], [11.157, 2.461, 5.533], [10.417, 10.328, 1.952], [9.959, 7.743, 8.59], [5.56, 3.714, 7.356], [9.447, 4.122, 0.731], [6.661, 6.207, 10.986], [0.242, 3.694, 10.406], [5.909, 5.462, 8.881], [7.937, 2.377, 1.948], [0.405, 1.073, 3.301], [6.13, 8.375, 5.796], [7.782, 4.519, 4.133], [5.847, 1.054, 2.911], [9.689, 10.39, 8.323], [1.351, 2.835, 8.177], [9.118, 0.924, 9.762], [5.268, 2.51, 9.752]], "Si": [[7.427, 9.907, 0.258], [4.341, 1.186, 2.336], [5.138, 7.128, 5.966], [4.268, 3.022, 10.923], [9.01, 9.905, 2.629], [9.457, 2.844, 1.705], [10.003, 4.338, 10.453], [0.18, 2.581, 3.846], [0.05, 0.461, 1.819], [5.146, 10.851, 7.054], [2.764, 7.278, 0.998], [7.269, 0.931, 2.192], [8.841, 2.12, 8.716], [5.277, 5.948, 0.566], [9.617, 8.959, 7.568], [2.682, 10.35, 0.944], [1.591, 3.639, 9.516], [4.21, 5.945, 3.235], [2.402, 10.346, 6.192], [2.517, 7.835, 7.578], [5.767, 2.365, 8.222], [0.634, 8.255, 5.572], [2.963, 3.247, 4.192]]}}, "structure_relaxed_by_dft": {"cubic_cell_side_angstrom": 11.219, "positions_angstrom": {"Al": [[1.593, 2.177, 6.629], [4.728, 9.683, 10.003]], "B": [[8.636, 5.564, 4.409], [9.766, 7.691, 4.03], [6.858, 6.095, 9.622], [5.814, 5.012, 7.566], [9.897, 2.362, 6.197], [9.124, 10.809, 9.478], [2.013, 6.354, 9.848], [7.028, 9.206, 6.379], [9.313, 6.752, 9.234], [8.558, 3.909, 5.084]], "O": [[10.754, 9.031, 6.427], [4.619, 4.55, 0.124], [3.995, 7.398, 7.061], [4.22, 7.191, 0.235], [3.458, 1.885, 3.479], [10.109, 3.249, 3.162], [2.304, 8.804, 1.28], [6.076, 9.241, 10.927], [11.047, 7.415, 4.418], [1.433, 7.193, 6.531], [2.304, 9.434, 7.537], [9.903, 2.021, 7.485], [8.835, 6.712, 3.77], [1.66, 0.497, 6.368], [5.456, 5.954, 2.176], [9.007, 3.566, 9.434], [4.5, 6.878, 4.497], [3.353, 10.364, 10.696], [5.938, 5.815, 6.477], [10.03, 5.902, 10.033], [8.535, 9.909, 10.305], [8.741, 2.643, 5.505], [1.991, 5.176, 9.177], [1.704, 9.371, 5.029], [4.988, 1.163, 7.484], [4.41, 2.063, 0.987], [1.764, 6.473, 11.201], [1.446, 3.512, 3.6], [6.663, 10.525, 6.514], [10.371, 1.643, 1.123], [7.973, 6.59, 9.026], [7.342, 1.979, 8.208], [8.256, 0.03, 3.122], [8.074, 9.13, 1.536], [9.34, 8.974, 3.88], [2.351, 7.477, 9.138], [1.366, 0.092, 0.975], [9.342, 5.009, 5.5], [2.749, 2.961, 10.417], [4.012, 10.525, 5.928], [7.095, 0.202, 0.752], [2.905, 6.506, 2.41], [4.995, 9.892, 8.36], [2.782, 3.058, 5.756], [8.213, 8.714, 6.823], [3.918, 4.451, 3.74], [3.731, 10.939, 2.026], [11.154, 2.455, 5.534], [10.406, 10.328, 1.924], [9.971, 7.747, 8.581], [5.568, 3.694, 7.365], [9.457, 4.142, 0.75], [6.651, 6.227, 10.972], [0.242, 3.685, 10.401], [5.907, 5.477, 8.862], [7.929, 2.381, 1.941], [0.393, 1.065, 3.303], [6.144, 8.351, 5.793], [7.746, 4.508, 4.124], [5.844, 1.056, 2.924], [9.68, 10.387, 8.313], [1.357, 2.818, 8.176], [9.144, 0.93, 9.771], [5.273, 2.51, 9.764]], "Si": [[7.414, 9.899, 0.259], [4.341, 1.186, 2.344], [5.136, 7.119, 5.952], [4.27, 3.028, 10.929], [9.008, 9.9, 2.622], [9.449, 2.856, 1.715], [10.003, 4.345, 10.46], [0.181, 2.575, 3.85], [0.048, 0.466, 1.811], [5.147, 10.828, 7.055], [2.75, 7.281, 0.995], [7.263, 0.933, 2.195], [8.844, 2.126, 8.733], [5.272, 5.96, 0.563], [9.628, 8.959, 7.555], [2.68, 10.351, 0.932], [1.592, 3.629, 9.512], [4.205, 5.943, 3.227], [2.407, 10.339, 6.174], [2.526, 7.83, 7.569], [5.772, 2.346, 8.235], [0.643, 8.243, 5.559], [2.962, 3.246, 4.189]]}}, "run_times": ["melt and quench on the learned potential PET-MAD-S 1.6 (with VASP's single points, to correct its pressure), 4 runs (99 to 102 atoms): 5,881 to 7,970 s each on 4 vCPUs (AMD EPYC).", "r²SCAN+rVV10 relaxation in VASP, 6 runs (99 to 102 atoms): 185 to 566 s each on 16 vCPUs (AMD EPYC, Intel Xeon).", "r²SCAN response to a field in VASP, 4 runs (99 to 102 atoms): 909 to 1,638 s each on 16 vCPUs (AMD EPYC, Intel Xeon).", "r²SCAN+rVV10 force constants in VASP, 4 runs (99 to 102 atoms): 393 to 740 s each on 16 vCPUs (AMD EPYC, Intel Xeon).", "r²SCAN+rVV10 elastic constants in VASP, 6 runs (99 to 102 atoms): 566 to 1,283 s each on 16 vCPUs (AMD EPYC, Intel Xeon).", "HSE06 levels in VASP, 4 runs (99 to 102 atoms): 148 to 385 s each on 16 vCPUs (AMD EPYC, Intel Xeon).", "r²SCAN optical spectrum in VASP, 4 runs (99 to 102 atoms): 466 to 612 s each on 16 vCPUs (AMD EPYC).", "melt and quench on the learned potential PET-MAD-S 1.6, 2 runs (99 atoms): 4,482 to 7,156 s each on 4 vCPUs (AMD EPYC).", "r²SCAN response to a field in VASP (again, by damped steps, as the Born charges had missed their sum rule), 2 runs (99 to 102 atoms): 1,038 to 1,819 s each on 16 vCPUs (AMD EPYC, Intel Xeon)."]}